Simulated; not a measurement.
{"formula": "Sc2PdAl8", "space_group": "P4/mmm", "property": "orbital make-up of the electronic states", "method": {"name": "r²SCAN, with Löwdin's projections of the states", "program": "our DFT code", "known_error": "In our tests on 61 crystals, our DFT code and VASP agreed within 0.05 eV on a centre and 1 point on a share nine times in ten, but another choice of orbitals often changes a share by 10 to 60% of itself, and typically moves a centre by 0.1 eV, or by 0.3 for an early metal's d and 0.7 for a metal's p."}, "notes": ["Our DFT code projects the states on free atoms' orbitals, made orthogonal by Löwdin's method, and our own script averages over energy, so counts and shares are approximate.", "A shell's centre is the mean energy of the middle 80% of its filled states, over all its element's atoms, and its marks are the means around their 10% and 90% points. Its count includes its share of the bonds, so a formally empty shell has one too.", "Energies are from the Fermi level, and states are counted down to −12 eV, or −17 for Sc 3d and Al 3p. A shell may have gaps between its marks, so its centre is a mean and needn't be a level. Weight in a distant band can pull a mark far out, and the centre too.", "Densities of states are of both spins, and are converged to about 5%, except beside narrow peaks and in dips. Those at the Fermi level are averaged over about 0.1 eV, so beside a steep edge they take in its tail.", "The rest of the states lies in shells that aren't named, such as most elements' outer s, or in no orbital, as between the atoms. Most metals' empty p shells aren't projected on, so their neighbours' counts and shares take in part of that weight.", "The d shell of Sc is wide enough to take in part of the neighbours' states, so its weight in the filled states and at the Fermi level can be too high."], "structure": {"cell": {"a": 4.173, "c": 10.821}, "sites": [["Sc", "2g", 0, 0, 0.3147], ["Pd", "1a", 0, 0, 0], ["Al", "2e", 0, 0.5, 0.5], ["Al", "2h", 0.5, 0.5, 0.3093], ["Al", "4i", 0, 0.5, 0.1311]], "relaxed_in": "r²SCAN", "starting_structure": "a calculated one from the Alexandria database"}, "values": {"filled_shells": {"Sc 3d": {"electrons_per_atom": 2.2, "centre_eV": -2.22, "lower_mark_eV": -5.4, "upper_mark_eV": -0.5}, "Pd 4d": {"electrons_per_atom": 9.3, "centre_eV": -5.08, "lower_mark_eV": -6.4, "upper_mark_eV": -3.3}, "Al 3p": {"electrons_per_atom": 2.2, "centre_eV": -3.75, "lower_mark_eV": -7.7, "upper_mark_eV": -1.0}}, "states_at_the_fermi_level_per_eV_per_atom": 0.29, "mean_states_per_eV_per_atom_in_ranges_from_the_fermi_level": {"−1.5 to 0 eV": 0.3, "−0.3 to 0 eV": 0.26, "0 to 0.3 eV": 0.31, "0 to 1.5 eV": 0.43}, "shares_at_the_fermi_level_percent": {"Al 3p": 48, "Sc 3d": 34, "Pd 4d": 3, "the rest": 15}, "states_at_the_fermi_level_per_eV_per_atom_of_its_element": {"Sc 3d": 0.53, "Pd 4d": 0.11, "Al 3p": 0.19}}, "ground_state": {"method": "r²SCAN", "program": "our DFT code", "energy_above_hull_meV_per_atom": 11, "magnetic_order": "none"}, "notes_on_the_results": {"notes": ["Within 1.5 eV of the Fermi level the density of states, per eV and atom and averaged over about 0.1 eV, is highest (0.60) at +1.10 eV. Within 1.5 eV of the Fermi level it is lowest (0.26) at −0.15 eV."]}, "run_times": {"this_property": ["Our DFT code, r²SCAN single point with density of states (11 atoms, 324 k-points, 1,536-point k-mesh for the density of states): 10 s on 16 vCPUs (AMD EPYC)."]}}